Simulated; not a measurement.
{"formula": "MgMnB2O5", "space_group": "P-1", "property": "altermagnetism and spin splitting", "method": {"name": "r²SCAN+U (U = 1.7 eV on Mn)", "program": "dft", "known_error": "Its classing of a given order agreed with a second analysis for all 137 antiferromagnets in our tests, so it is as sure as the calculated order and structure."}, "notes": ["The remaining notes are on the crystal's structure and ground state.", "In our tests on oxides of divalent Mn or Ni, the gap in r²SCAN with a U was mostly too narrow, by up to 1.8 eV.", "r²SCAN+U can choose the wrong magnetic order, or give one to a crystal that really has none."], "structure": {"cell": {"a": 3.18, "b": 6.181, "c": 9.411, "alpha": 104.24, "beta": 89.98, "gamma": 92.13}, "sites": [["Mg", "2i", 0.2316, 0.3699, 0.0987], ["Mn", "2i", 0.2527, 0.7826, 0.6375], ["B", "2i", 0.3168, 0.3196, 0.6536], ["B", "2i", 0.3256, 0.8793, 0.165], ["O", "2i", 0.2117, 0.0905, 0.174], ["O", "2i", 0.2432, 0.2822, 0.5085], ["O", "2i", 0.2644, 0.52, 0.7512], ["O", "2i", 0.2645, 0.6953, 0.0519], ["O", "2i", 0.4681, 0.1407, 0.7044]], "relaxed_in": "r²SCAN+U (U = 1.7 eV on Mn)", "starting_structure": "a calculated one from the Materials Project"}, "values": {"is_altermagnet": false, "largest_spin_moment_within_a_sphere_μB": 4.14}, "ground_state": {"method": "r²SCAN+U", "program": "dft", "energy_above_hull_meV_per_atom": 0, "magnetic_order": "antiferromagnetic"}, "notes_on_the_results": {"notes": ["In the calculated order, spins are opposed in all of the Mn–Mn pairs at 3.18 Å and in all at 4.08 Å. The real crystal's pattern can be another.", "It isn't an altermagnet, since a translation takes one spin's atoms to the other's, which makes the two spins' bands the same at every k-point. None of the orders that were searched is one."]}}